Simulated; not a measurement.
{"subject": "A step of wet etching: the Si–N bond of Si(OH)₂–NH in the ring Si(OH)₂NH(SiH₂NH)₂, attacked in water by F⁻, with 3 further water molecules", "context": "The cluster is a free molecule that stands for one site of silicon nitride, with no lattice to hold it. The etchant is met in ammonium fluoride and buffered HF. Clusters and etchants are crossed systematically, so this needn't be a workable etch, and one step's rate isn't a film's etch rate.", "cluster_smiles": "O[Si:1]1(O)N[SiH2]N[SiH2][NH:2]1", "etchant_smiles": "[F-:3]", "numbered_atoms": "1 is the centre, 2 leaves it, and 3 or an atom like it attacks. Protons on N, O, S and halogens are free to move, so the names are of the starting forms.", "total_charge": -1, "method": {"search": "A learned potential (OrbMol-v2), with a correction for the solvent that we fitted to DFT, searched at random for the complexes, intermediates and saddles, with protons passing directly or by way of the other molecules. It kept only paths on which the named etchant breaks the named bond, though a water may bind the centre too, and which leave the cluster's other bonds whole. So an attack by another of the molecules, on another bond or on a capping group may be faster. Most of that search ran on a quicker network that we taught to copy the potential, which then refined the lowest. All structures are closed shells, so no path by way of radicals, or of the solid's own electrons and holes, was searched.", "structures_and_vibrations": "B3LYP-D4 in PySCF, in a C-PCM continuum of water with SMD's radii (but at least 2 Å for metals), then converged the lowest candidates, followed each saddle downhill to both its ends by relaxations in short steps, and gave the vibrations, by differences of its forces. Its basis is def2-SVP on H to F, and def2-TZVP on heavier atoms without the main groups' f functions, with diffuse functions on N, chalcogens and halogens. Every structure, vibration and energy here is from DFT or beyond. ", "energies": "Final energies are single points by PySCF, in the def2-TZVPD basis with density fitting, in SMD's continuum of water at 25 °C, with SMD18's radii for Br and I and at least 2 Å for each metal. Elements past Kr have def2's scalar-relativistic core potentials, and there is no other relativity, no spin–orbit coupling and no counterpoise correction. The second continuum is C-PCM, with 1.2 times the van der Waals radii (1.32 Å for H, and at least 2.4 Å for metals) and no surface tensions. The values in a vacuum are on the same structures. There most ions with two or more negative charges don't bind their last electrons, which only the basis holds in. CCSD(T) is a composite estimate of its basis limit in a vacuum, with ωB97M-V's solvation energy added: Hartree–Fock in quadruple zeta, MP2's correlation extrapolated from triple and quadruple zeta (both by PySCF), and Psi4's DLPNO-CCSD(T) less its local MP2 in triple zeta, with its normal cut-offs, but for a tight one on pairs and looser ones on triples. The bases are jun-cc-pV(n+d)Z for H, B to F and Al to Cl, cc-pwCVnZ for the d block, and aug-cc-pwCVnZ less its highest diffuse shell for the heavier p block, with core potentials from Cu on. The d block's outer cores and the heavier p block's d shells are correlated, and other cores are frozen. On 14 small reactions of ours, the local approximation was 0.014 eV (0.6% of their mean size) from canonical CCSD(T) on average, and at most 0.04 eV (3%), and bound every complex a little too weakly.", "charges_and_bond_orders": "Charges, Wiberg's bond orders (both in intrinsic atomic orbitals) and frontier levels are ωB97M-V's in SMD. Atoms are numbered by their lines in that point's own structure, and angles are in degrees.", "free_energies": "A free energy adds to each method's energy the zero-point and thermal terms of a rigid rotor and harmonic oscillator, with Grimme's free-rotor entropy for soft modes, at 1 mol/L. Each state is the lowest arrangement that was found for it, with no symmetry number or entropy of conformers, so values are for one bond. Changes of conformer and of hydrogen bonds, the moves of protons away from an intermediate's centre or within the reactants' and products' complexes, and a metal's uptake of water are all taken to be fast.", "barriers_and_rates": "The barrier is the largest rise in free energy along the path, from the separate reactants, their complex, or any intermediate that is reached before that rise's top. B3LYP-D4, with estimated thermal terms, judges which minima off the path are so reached. But where such a minimum seemed deep enough to raise the barrier, and its way in lay within about 30 kJ/mol of that top, ωB97M-V at 25 °C settles it for all methods. Every method's barrier is along the path that is lowest by ωB97M-V, which needn't be its own lowest. Rates are Eyring's, with no tunnelling or recrossing. The continuum is that of pure water at 25 °C at every temperature, which is a rough stand-in for a hot or concentrated bath, and its own entropy is counted in the energy. Bringing molecules together costs a gas's entropy here, so a barrier from the separate reactants probably grows too fast with temperature, by roughly 15 kJ/mol in 100 K, and these rates give no reliable activation energy."}, "known_errors": "These calculations missed their check against measurements, in every method. On 31 measured rates of molecules in water, ωB97M-V's barriers are 13 kJ/mol (17%) off on average, which is over a hundredfold in rate. It orders 49 of 53 clearly different pairs of molecules' rates rightly, but its differences are about as far off as the measured ones are large. Against 19 etch rates of Si, Ge and their compounds, each taken as one site's barrier, it's 27 kJ/mol (30%) off, and orders only 16 of 21 clear pairs rightly, so it doesn't predict selectivities. Its 22 activation energies are 30 kJ/mol (51%) too low on average. No molecule tested an oxidation, fluoride's attack on Si, or any bond of Si or Ge but Si–O, and nothing tested HfO₂, ZrO₂, a low-k film or any III–V compound but AlN. For Si–N bonds, ωB97M-V's barriers are 38 kJ/mol (40%) too low on average against six etch rates of silicon nitride, and they wrongly make it faster than silica in dilute HF. In our own tests, three new searches in place of the one, with an earlier and less thorough way of following them up, moved 102 barriers by 4 kJ/mol (6%) on average, 13 of them by over 10, and by at most 26. Converging and vibrating the structures again in a triple-zeta basis on every atom moved 21 smaller cases' barriers by 1.2 kJ/mol (1.4%) on average, and by at most 4. The forces leave out the grid's response. Adding it, on a finer grid, moved 34 structures' free energies by 0.3 kJ/mol on average (0.4% of a typical barrier), and by at most 3.", "separate_reactants": {"about": "The zero of every level is the cluster alone at 1 mol/L, and the etchant together with its waters at 1 mol/L, each in the continuum.", "cluster": {"centre": "Si2", "centre's_charge": 1.85, "centre's_neighbours": [{"atoms": "Si2–N8", "group": "NH(Si), which leaves", "length_ang": 1.714, "bond_order": 0.77, "charge": -1.21, "hydrogen_bonds_accepted": 0}, {"atoms": "Si2–O1", "group": "OH", "length_ang": 1.651, "bond_order": 0.73, "charge": -0.91, "hydrogen_bonds_accepted": 0, "angle_from_the_leaving_atom": 110}, {"atoms": "Si2–O3", "group": "OH", "length_ang": 1.653, "bond_order": 0.73, "charge": -0.91, "hydrogen_bonds_accepted": 0, "angle_from_the_leaving_atom": 116}, {"atoms": "Si2–N4", "group": "NH(Si)", "length_ang": 1.709, "bond_order": 0.78, "charge": -1.21, "hydrogen_bonds_accepted": 0, "angle_from_the_leaving_atom": 106}], "highest_filled_eV": -9.532, "lowest_empty_eV": 0.694}, "etchant_with_its_waters": {"molecules": "F⁻ + 3 H₂O", "highest_filled_eV": -11.043, "imaginary_modes_counted_as_real_per_cm": ["44i"]}}, "mechanism": "associative: the centre takes a new group, and the bond breaks afterwards", "lowest_path_found": [{"point": "the reactants' complex", "molecules": "Si₃H₉N₃O₂ + F⁻ + 3 H₂O", "free_energy_at_25_C_kJ_per_mol": {"ωB97M-V": 24.9, "PBE0-D3(BJ)": 19.6, "r²SCAN-D4": 14.4, "LC-ωPBE-D3(BJ)": 29.7, "ωB97M-V in C-PCM": 18.4}, "energy_without_thermal_terms_by_ωB97M-V_kJ_per_mol": -56.4, "centre": "Si2", "centre's_charge": 1.83, "centre's_neighbours": [{"atoms": "Si2–N8", "group": "NH(Si), which leaves", "length_ang": 1.715, "bond_order": 0.77, "charge": -1.21, "hydrogen_bonds_accepted": 0}, {"atoms": "Si2–O1", "group": "OH", "length_ang": 1.647, "bond_order": 0.74, "charge": -0.94, "hydrogen_bonds_accepted": 0, "angle_from_the_leaving_atom": 109}, {"atoms": "Si2–O3", "group": "OH", "length_ang": 1.63, "bond_order": 0.8, "charge": -0.95, "hydrogen_bonds_accepted": 0, "angle_from_the_leaving_atom": 109}, {"atoms": "Si2–N4", "group": "NH(Si)", "length_ang": 1.745, "bond_order": 0.7, "charge": -1.2, "hydrogen_bonds_accepted": 1, "angle_from_the_leaving_atom": 108}]}, {"point": "saddle 1", "what": "Between the two ends of its descents, Si2–F9 forms.", "unstable_mode_per_cm": "66i", "that_mode_mostly_changes": ["Si2–F9"], "free_energy_at_25_C_kJ_per_mol": {"ωB97M-V": 41.5, "PBE0-D3(BJ)": 54.0, "r²SCAN-D4": 42.6, "LC-ωPBE-D3(BJ)": 51.8, "ωB97M-V in C-PCM": 46.3}, "energy_without_thermal_terms_by_ωB97M-V_kJ_per_mol": -36.2, "centre": "Si2", "centre's_charge": 1.81, "centre's_neighbours": [{"atoms": "Si2–N8", "group": "NH(Si), which leaves", "length_ang": 1.754, "bond_order": 0.7, "charge": -1.18, "hydrogen_bonds_accepted": 1}, {"atoms": "Si2–O1", "group": "OH", "length_ang": 1.7, "bond_order": 0.65, "charge": -0.94, "hydrogen_bonds_accepted": 0, "angle_from_the_leaving_atom": 101}, {"atoms": "Si2–O3", "group": "OH", "length_ang": 1.667, "bond_order": 0.72, "charge": -0.91, "hydrogen_bonds_accepted": 0, "angle_from_the_leaving_atom": 119}, {"atoms": "Si2–N4", "group": "NH(Si)", "length_ang": 1.736, "bond_order": 0.74, "charge": -1.2, "hydrogen_bonds_accepted": 0, "angle_from_the_leaving_atom": 114}, {"atoms": "Si2–F9", "group": "F", "length_ang": 2.1, "bond_order": 0.22, "charge": -0.62, "hydrogen_bonds_accepted": 2, "angle_from_the_leaving_atom": 80}]}, {"point": "intermediate 1", "what": "an adduct", "molecules": "Si₃H₉N₃O₂F⁻ + 3 H₂O", "free_energy_at_25_C_kJ_per_mol": {"ωB97M-V": 41.3, "PBE0-D3(BJ)": 50.3, "r²SCAN-D4": 39.7, "LC-ωPBE-D3(BJ)": 52.1, "ωB97M-V in C-PCM": 38.8}, "energy_without_thermal_terms_by_ωB97M-V_kJ_per_mol": -44.3, "centre": "Si2", "centre's_charge": 1.8, "centre's_neighbours": [{"atoms": "Si2–N8", "group": "NH(Si), which leaves", "length_ang": 1.766, "bond_order": 0.68, "charge": -1.17, "hydrogen_bonds_accepted": 1}, {"atoms": "Si2–O1", "group": "OH", "length_ang": 1.7, "bond_order": 0.67, "charge": -0.87, "hydrogen_bonds_accepted": 1, "angle_from_the_leaving_atom": 123}, {"atoms": "Si2–O3", "group": "OH", "length_ang": 1.73, "bond_order": 0.61, "charge": -0.96, "hydrogen_bonds_accepted": 0, "angle_from_the_leaving_atom": 94}, {"atoms": "Si2–N4", "group": "NH(Si)", "length_ang": 1.749, "bond_order": 0.73, "charge": -1.19, "hydrogen_bonds_accepted": 0, "angle_from_the_leaving_atom": 114}, {"atoms": "Si2–F9", "group": "F", "length_ang": 1.854, "bond_order": 0.36, "charge": -0.63, "hydrogen_bonds_accepted": 1, "angle_from_the_leaving_atom": 85}]}, {"point": "saddle 2", "what": "Between the two ends of its descents, H23 moves from O12 to N8.", "unstable_mode_per_cm": "1031i", "that_mode_mostly_changes": ["O12–H23", "N8–H23"], "free_energy_at_25_C_kJ_per_mol": {"ωB97M-V": 68.6, "PBE0-D3(BJ)": 64.0, "r²SCAN-D4": 52.7, "LC-ωPBE-D3(BJ)": 72.5, "ωB97M-V in C-PCM": 63.7}, "energy_without_thermal_terms_by_ωB97M-V_kJ_per_mol": -5.2, "centre": "Si2", "centre's_charge": 1.83, "centre's_neighbours": [{"atoms": "Si2–N8", "group": "NH₂(Si), which leaves", "length_ang": 1.929, "bond_order": 0.48, "charge": -1.07, "hydrogen_bonds_accepted": 0}, {"atoms": "Si2–O1", "group": "OH", "length_ang": 1.689, "bond_order": 0.68, "charge": -0.91, "hydrogen_bonds_accepted": 1, "angle_from_the_leaving_atom": 91}, {"atoms": "Si2–O3", "group": "OH", "length_ang": 1.692, "bond_order": 0.69, "charge": -0.92, "hydrogen_bonds_accepted": 0, "angle_from_the_leaving_atom": 87}, {"atoms": "Si2–N4", "group": "NH(Si)", "length_ang": 1.748, "bond_order": 0.72, "charge": -1.2, "hydrogen_bonds_accepted": 0, "angle_from_the_leaving_atom": 94}, {"atoms": "Si2–F9", "group": "F", "length_ang": 1.745, "bond_order": 0.47, "charge": -0.67, "hydrogen_bonds_accepted": 0, "angle_from_the_leaving_atom": 176}], "other_changing_bonds": [{"atoms": "N8–H23", "length_ang": 1.267, "bond_order": 0.46}, {"atoms": "O12–H23", "length_ang": 1.246, "bond_order": 0.4}]}, {"point": "intermediate 2", "what": "an adduct", "molecules": "Si₃H₁₀N₃O₂F + OH⁻ + 2 H₂O", "free_energy_at_25_C_kJ_per_mol": {"ωB97M-V": 61.3, "PBE0-D3(BJ)": 60.2, "r²SCAN-D4": 50.5, "LC-ωPBE-D3(BJ)": 65.6, "ωB97M-V in C-PCM": 61.9}, "energy_without_thermal_terms_by_ωB97M-V_kJ_per_mol": -21.4, "centre": "Si2", "centre's_charge": 1.85, "centre's_neighbours": [{"atoms": "Si2–N8", "group": "NH₂(Si), which leaves", "length_ang": 2.071, "bond_order": 0.36, "charge": -0.97, "hydrogen_bonds_accepted": 0}, {"atoms": "Si2–O1", "group": "OH", "length_ang": 1.652, "bond_order": 0.75, "charge": -0.96, "hydrogen_bonds_accepted": 0, "angle_from_the_leaving_atom": 89}, {"atoms": "Si2–O3", "group": "OH", "length_ang": 1.683, "bond_order": 0.69, "charge": -0.93, "hydrogen_bonds_accepted": 0, "angle_from_the_leaving_atom": 83}, {"atoms": "Si2–N4", "group": "NH(Si)", "length_ang": 1.741, "bond_order": 0.73, "charge": -1.2, "hydrogen_bonds_accepted": 0, "angle_from_the_leaving_atom": 92}, {"atoms": "Si2–F9", "group": "F", "length_ang": 1.714, "bond_order": 0.5, "charge": -0.66, "hydrogen_bonds_accepted": 0, "angle_from_the_leaving_atom": 174}]}, {"point": "saddle 3", "what": "Between the two ends of its descents, Si2–N8 breaks and H13 moves from O1 to O12.", "unstable_mode_per_cm": "176i", "that_mode_mostly_changes": ["Si2–N8"], "free_energy_at_25_C_kJ_per_mol": {"ωB97M-V": 60.1, "PBE0-D3(BJ)": 60.7, "r²SCAN-D4": 49.3, "LC-ωPBE-D3(BJ)": 68.3, "ωB97M-V in C-PCM": 58.6}, "energy_without_thermal_terms_by_ωB97M-V_kJ_per_mol": -15.8, "note": "By ωB97M-V, with the thermal terms, it lies under a neighbouring minimum, and so is no barrier from that side.", "centre": "Si2", "centre's_charge": 1.88, "centre's_neighbours": [{"atoms": "Si2–N8", "group": "NH₂(Si), which leaves", "length_ang": 2.4, "bond_order": 0.21, "charge": -0.99, "hydrogen_bonds_accepted": 0}, {"atoms": "Si2–O1", "group": "OH", "length_ang": 1.625, "bond_order": 0.81, "charge": -0.96, "hydrogen_bonds_accepted": 0, "angle_from_the_leaving_atom": 84}, {"atoms": "Si2–O3", "group": "OH", "length_ang": 1.668, "bond_order": 0.71, "charge": -0.92, "hydrogen_bonds_accepted": 0, "angle_from_the_leaving_atom": 78}, {"atoms": "Si2–N4", "group": "NH(Si)", "length_ang": 1.727, "bond_order": 0.74, "charge": -1.21, "hydrogen_bonds_accepted": 0, "angle_from_the_leaving_atom": 88}, {"atoms": "Si2–F9", "group": "F", "length_ang": 1.676, "bond_order": 0.54, "charge": -0.64, "hydrogen_bonds_accepted": 0, "angle_from_the_leaving_atom": 174}], "other_changing_bonds": [{"atoms": "O1–H13", "length_ang": 1.035, "bond_order": 0.63}, {"atoms": "O12–H13", "length_ang": 1.51, "bond_order": 0.21}]}, {"point": "the products' complex", "molecules": "Si₃H₉N₃O₂F⁻ + 3 H₂O", "free_energy_at_25_C_kJ_per_mol": {"ωB97M-V": -9.4, "PBE0-D3(BJ)": -11.0, "r²SCAN-D4": -20.0, "LC-ωPBE-D3(BJ)": -2.0, "ωB97M-V in C-PCM": -11.1}, "energy_without_thermal_terms_by_ωB97M-V_kJ_per_mol": -76.8, "centre": "Si2", "centre's_charge": 1.89, "centre's_neighbours": [{"atoms": "Si2–N8", "group": "NH₂(Si), which leaves", "length_ang": 3.657, "bond_order": 0, "charge": -1.01, "hydrogen_bonds_accepted": 1}, {"atoms": "Si2–O1", "group": "O", "length_ang": 1.584, "bond_order": 0.94, "charge": -1.05, "hydrogen_bonds_accepted": 3}, {"atoms": "Si2–O3", "group": "OH", "length_ang": 1.647, "bond_order": 0.74, "charge": -0.95, "hydrogen_bonds_accepted": 0}, {"atoms": "Si2–N4", "group": "NH(Si)", "length_ang": 1.724, "bond_order": 0.73, "charge": -1.21, "hydrogen_bonds_accepted": 0}, {"atoms": "Si2–F9", "group": "F", "length_ang": 1.633, "bond_order": 0.59, "charge": -0.6, "hydrogen_bonds_accepted": 0}], "imaginary_modes_counted_as_real_per_cm": ["32i", "7i"]}], "barrier": {"at_25_C_kJ_per_mol": {"ωB97M-V": 68.6, "PBE0-D3(BJ)": 64.0, "r²SCAN-D4": 52.7, "LC-ωPBE-D3(BJ)": 72.5, "ωB97M-V in C-PCM": 63.7}, "range_over_the_methods_kJ_per_mol": 19.8, "that_range_as_percent_of_ωB97M-V's_barrier": 29, "by_ωB97M-V_it_runs": "from the separate reactants to saddle 2", "its_parts_by_ωB97M-V_kJ_per_mol": {"energy_in_a_vacuum": -76.3, "the_continuum": 71.1, "zero_point_energy": 8.9, "thermal_enthalpy": -7.5, "minus_T_times_entropy": 72.4}, "the_same_rise_by_the_structures'_B3LYP-D4_kJ_per_mol": 80.8}, "rates": [{"celsius": 25, "barrier_by_ωB97M-V_kJ_per_mol": 68.6, "log10_of_the_rate_per_second_with_1_mol_per_L_of_etchant": {"ωB97M-V": 0.8, "PBE0-D3(BJ)": 1.6, "r²SCAN-D4": 3.6, "LC-ωPBE-D3(BJ)": 0.1, "ωB97M-V in C-PCM": 1.6}, "log10_of_the_dilute_rate_constant_from_the_separate_reactants_by_ωB97M-V_L_per_mol_s": 0.8}, {"celsius": 80, "barrier_by_ωB97M-V_kJ_per_mol": 81.2, "log10_of_the_rate_per_second_with_1_mol_per_L_of_etchant": {"ωB97M-V": 0.9, "PBE0-D3(BJ)": 1.5, "r²SCAN-D4": 3.2, "LC-ωPBE-D3(BJ)": 0.3, "ωB97M-V in C-PCM": 1.6}}], "net_reaction": {"about": "That bond's reaction with the neutral reagent, between separate molecules in the continuum with no explicit water, each at 1 mol/L but for water, which is pure. Against eight measured equilibria, ωB97M-V's net reactions are 28 kJ/mol (109%) too favourable for the four in which HF replaces a borate's OH, and 6 (47%) off on average for the rest. Against the NBS tables (Wagman et al., J. Phys. Chem. Ref. Data 11, Suppl. 2, 1982), ωB97M-V in SMD hydrates a lone HF 14 kJ/mol (43%) too weakly, and a water 4 kJ/mol (16%) too strongly, which by itself makes the side with HF too high.", "smiles": "F + O[Si]1(O)N[SiH2]N[SiH2]N1 >> N[SiH2]N[SiH2]N[Si](O)(O)F", "free_energy_at_25_C_kJ_per_mol": {"ωB97M-V": -70.0, "PBE0-D3(BJ)": -71.3, "r²SCAN-D4": -80.2, "LC-ωPBE-D3(BJ)": -65.5, "CCSD(T)": -67.3, "ωB97M-V in C-PCM": -71.4}, "energy_without_thermal_terms_by_ωB97M-V_kJ_per_mol": -112.8}, "other_saddles_or_held_points": {"about": "These are the structures' own B3LYP-D4 energies, with no thermal terms, above the reactants' complex. None is on the paths above.", "list": [{"between": ["the products' complex", "an adduct"], "is_a_saddle": true, "energy_kJ_per_mol": 52.0, "changing_bonds_ang": ["Si–N 2.25"]}, {"between": ["intermediate 1", "an adduct"], "is_a_saddle": true, "energy_kJ_per_mol": 73.8, "changing_bonds_ang": ["N–H 1.21", "O–H 1.33"]}, {"between": ["the products' complex", "intermediate 1"], "is_a_saddle": true, "energy_kJ_per_mol": 76.9, "changing_bonds_ang": ["Si–N 1.94", "N–H 1.22", "O–H 1.30"]}, {"between": ["intermediate 1", "an adduct"], "is_a_saddle": true, "energy_kJ_per_mol": 82.3, "changing_bonds_ang": ["N–H 1.22", "O–H 1.31"]}]}, "starts_in_the_search": 9923, "series": ["Si(OH)₂ in a ring of NH and SiH₂, in which what changes is the ring's size", "Si(OH)₂–NH in the ring Si(OH)₂NH(SiH₂NH)₂ with each etchant"], "structures_ang": {"the separate cluster": ["O 2.888 0.166 -0.061", "Si 1.326 0.661 0.145", "O 1.618 2.244 0.519", "N 0.466 -0.119 1.399", "Si -0.906 -1.169 1.276", "N -1.825 -0.669 -0.099", "Si -1.240 0.029 -1.561", "N 0.431 0.388 -1.290", "H 3.028 -0.765 -0.286", "H 0.852 2.788 0.754", "H 0.819 0.038 2.346", "H -0.475 -2.589 1.155", "H -1.737 -1.056 2.500", "H -2.838 -0.775 -0.021", "H -1.320 -0.876 -2.740", "H -2.066 1.223 -1.889", "H 0.979 0.482 -2.148"], "the reactants' complex": ["O -0.577 1.729 -0.549", "Si 0.663 0.873 0.115", "O 0.698 1.004 1.739", "N 0.480 -0.797 -0.354", "Si 0.772 -1.343 -1.977", "N 1.785 -0.171 -2.741", "Si 2.849 0.994 -2.030", "N 2.146 1.455 -0.523", "F -1.529 1.024 2.949", "O -2.912 1.089 0.706", "O -1.971 -1.527 3.104", "O -2.255 -1.626 0.339", "H -1.480 1.542 -0.179", "H -0.181 1.023 2.241", "H 0.849 -1.441 0.351", "H 1.367 -2.701 -1.875", "H -0.472 -1.449 -2.782", "H 1.727 -0.132 -3.761", "H 4.224 0.468 -1.799", "H 2.983 2.126 -2.986", "H 2.638 2.166 0.020", "H -2.482 1.132 1.602", "H -2.868 0.130 0.490", "H -1.774 -0.546 3.108", "H -1.164 -1.950 3.432", "H -2.160 -1.712 1.317", "H -1.355 -1.360 0.043"], "saddle 1": ["O 3.138 -0.239 -0.239", "Si 1.470 -0.258 0.092", "O 1.712 -0.071 1.731", "N 1.000 -1.796 -0.561", "Si -0.524 -2.024 -1.348", "N -1.042 -0.561 -2.128", "Si -0.626 1.053 -1.654", "N 0.919 1.116 -0.848", "F -0.558 -0.241 0.635", "O -1.454 1.677 2.268", "O -1.319 -2.018 2.504", "O 0.574 3.256 1.069", "H 3.366 -0.360 -1.170", "H 0.893 -0.038 2.243", "H 1.770 -2.351 -0.935", "H -1.561 -2.560 -0.430", "H -0.340 -3.052 -2.410", "H -1.398 -0.666 -3.078", "H -0.503 1.856 -2.903", "H -1.683 1.704 -0.843", "H 1.659 1.508 -1.432", "H -1.193 0.967 1.635", "H -2.345 1.940 1.995", "H -1.513 -2.851 2.050", "H -1.042 -1.408 1.782", "H -0.157 2.856 1.586", "H 0.754 2.561 0.390"], "intermediate 1": ["O 0.040 2.048 -0.551", "Si -0.722 0.701 0.152", "O -1.025 1.581 1.610", "N -2.373 0.289 -0.253", "Si -2.711 -1.276 -0.899", "N -1.654 -2.462 -0.192", "Si -0.051 -2.217 0.420", "N 0.164 -0.584 0.978", "F -0.264 -0.204 -1.400", "O 2.405 -0.141 -2.062", "O 2.289 2.930 0.740", "O 2.913 0.176 0.704", "H 0.330 1.892 -1.462", "H -1.243 2.512 1.472", "H -3.056 0.615 0.429", "H -4.113 -1.639 -0.544", "H -2.642 -1.299 -2.385", "H -1.976 -3.430 -0.225", "H 0.991 -2.575 -0.576", "H 0.150 -3.128 1.582", "H 0.099 -0.501 1.994", "H 1.437 -0.212 -1.937", "H 2.728 -0.026 -1.141", "H 2.038 3.248 1.620", "H 1.435 2.688 0.304", "H 1.981 -0.139 0.831", "H 2.832 1.152 0.791"], "saddle 2": ["O -1.559 1.492 0.113", "Si -0.221 1.263 1.118", "O 0.649 2.617 1.638", "N 0.180 -0.350 1.662", "Si 0.879 -1.783 1.020", "N 2.160 -1.287 -0.020", "Si 2.512 0.370 -0.310", "N 0.965 1.190 -0.402", "F -1.283 1.452 2.490", "O -3.376 -0.649 0.268", "O -1.955 -1.850 -1.850", "O -0.575 0.374 -2.199", "H -1.388 1.272 -0.830", "H 0.290 2.989 2.455", "H -0.255 -0.531 2.568", "H -0.062 -2.645 0.247", "H 1.335 -2.613 2.169", "H 2.605 -1.982 -0.619", "H 3.337 0.992 0.757", "H 3.245 0.493 -1.594", "H 1.114 2.169 -0.669", "H -2.814 0.154 0.336", "H 0.280 0.741 -1.369", "H -1.341 -2.465 -1.421", "H -1.404 -1.030 -2.036", "H -2.947 -1.149 -0.462", "H -0.371 0.765 -3.060"], "intermediate 2": ["O -1.367 1.984 0.125", "Si -0.424 1.416 1.358", "O 0.750 2.420 2.025", "N -0.506 -0.257 1.832", "Si -0.172 -1.807 1.168", "N 1.354 -1.695 0.349", "Si 2.274 -0.244 0.325", "N 1.065 1.010 -0.023", "F -1.561 1.880 2.554", "O -2.999 -0.639 -1.739", "O 0.428 -1.501 -2.651", "O -0.812 0.790 -2.132", "H -1.184 1.603 -0.793", "H 0.435 2.884 2.815", "H -1.086 -0.345 2.669", "H -1.201 -2.278 0.200", "H -0.141 -2.794 2.278", "H 1.825 -2.564 0.092", "H 2.921 0.137 1.600", "H 3.297 -0.324 -0.741", "H 1.512 1.926 -0.132", "H -2.684 -1.351 -1.162", "H 0.576 0.838 -0.930", "H 0.731 -1.744 -1.758", "H -0.046 -0.626 -2.502", "H -2.178 -0.083 -1.919", "H -0.807 1.366 -2.909"], "saddle 3": ["O -1.396 1.841 0.132", "Si -0.554 1.426 1.459", "O 0.630 2.469 2.001", "N -0.444 -0.232 1.928", "Si -0.180 -1.749 1.157", "N 1.348 -1.695 0.338", "Si 2.338 -0.284 0.290", "N 1.222 1.000 -0.098", "F -1.695 1.876 2.601", "O -3.045 -0.698 -1.851", "O 0.457 -1.448 -2.639", "O -0.876 0.792 -2.125", "H -1.172 1.452 -0.800", "H 0.352 2.997 2.765", "H -0.860 -0.361 2.854", "H -1.242 -2.090 0.172", "H -0.201 -2.795 2.210", "H 1.787 -2.588 0.106", "H 2.983 0.094 1.571", "H 3.405 -0.512 -0.717", "H 1.633 1.935 -0.090", "H -2.764 -1.347 -1.190", "H 0.722 0.886 -0.994", "H 0.746 -1.688 -1.741", "H -0.046 -0.589 -2.497", "H -2.232 -0.118 -1.987", "H -0.917 1.424 -2.856"], "the products' complex": ["O -1.025 -1.159 0.826", "Si -0.892 -1.214 -0.752", "O 0.511 -1.866 -1.316", "N -1.170 0.332 -1.462", "Si -0.949 1.892 -0.771", "N 0.731 2.133 -0.367", "Si 2.097 1.643 -1.310", "N 2.552 0.002 -0.933", "F -1.996 -2.226 -1.403", "O 0.793 0.310 2.151", "O -3.258 -0.262 1.954", "O -0.681 -3.334 2.317", "H -2.424 -0.607 1.522", "H 1.283 -1.239 -1.213", "H -1.283 0.335 -2.478", "H -1.719 2.084 0.480", "H -1.420 2.872 -1.783", "H 0.913 2.943 0.232", "H 3.173 2.628 -1.026", "H 1.807 1.634 -2.765", "H 2.809 -0.171 0.042", "H 0.928 1.007 1.484", "H 0.271 -3.511 2.316", "H -3.680 -1.046 2.333", "H 0.124 -0.279 1.707", "H -0.788 -2.524 1.740", "H 3.295 -0.376 -1.525"]}, "run_times": ["search by a learned potential (OrbMol-v2) plus a model of solvation (27 atoms): 1,016 s on 32 vCPUs (AMD EPYC).", "convergence of saddles, with the descents to their ends, by B3LYP-D4 in C-PCM water, in PySCF, 7 runs (27 atoms): 501 to 1,065 s each on 8 vCPUs (AMD EPYC, Intel Xeon).", "relaxation of the lowest candidates by B3LYP-D4 in C-PCM water, in PySCF, 6 runs (17 to 27 atoms): 213 to 676 s each on 8 vCPUs (AMD EPYC, Intel Xeon).", "vibrations by B3LYP-D4 in C-PCM water, in PySCF, 7 runs (27 atoms): 424 to 696 s each on 32 vCPUs (AMD EPYC, Intel Xeon).", "def2-TZVPD single points in PySCF, in four functionals in SMD water, and in ωB97M-V also in C-PCM and a vacuum, 14 runs (2 to 27 atoms): 11 to 1,246 s each on 4 vCPUs (AMD EPYC, Intel Xeon).", "search by a learned potential (OrbMol-v2) plus a model of solvation, 3 runs (10 to 19 atoms): 170 to 210 s each on 16 vCPUs (AMD EPYC, Intel Xeon).", "vibrations by B3LYP-D4 in C-PCM water, in PySCF, 2 runs (17 to 19 atoms): 211 to 235 s each on 16 vCPUs (AMD EPYC).", "relaxation of the lowest candidates by B3LYP-D4 in C-PCM water, in PySCF, 2 runs (2 to 10 atoms): 12 to 149 s each on 4 vCPUs (AMD EPYC, Intel Xeon).", "vibrations by B3LYP-D4 in C-PCM water, in PySCF, 2 runs (2 to 10 atoms): 7 to 75 s each on 4 vCPUs (AMD EPYC, Intel Xeon).", "search by a learned potential (OrbMol-v2) plus a model of solvation (2 atoms): 11 s on 4 vCPUs (AMD EPYC)."]}